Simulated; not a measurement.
{"material": "amorphous SiO₂/largely crystalline HfO₂ with an oxide layer of 75% Pr and 25% P", "family": "dipole layers between amorphous silica and largely crystalline hafnia", "design": {"dopant": "Pr", "codopant": "P", "share": 25}, "added_cations_1e14_per_cm2": {"P": 1.81, "Pr": 5.44}, "method": "Learned potentials made this structure. NEP89 quenched the two films, and PET-MAD relaxed them, and then, with every mass set to 25 u, melted the middle of the stack at 5000 K, held it at 3200 K for 4.5 ps, cooled it to 1400 K in 9 ps and then to 100 K, and relaxed it. r²SCAN in our DFT code at 500 eV (PAW, Γ point, dipole correction) then relaxed it for up to 12 steps, towards 0.12 eV/Å. Atoms tagged 0 stayed where the potentials put them, and those tagged 2 moved as one body. The undoped stacks' and crystalline oxides' values were calculated beforehand in our DFT code, with the same PAW files. A threshold shift is the vacuum step of a blank, which is the same stack with a layer of HfO₂, less this stack's. The learned potential is poor for open 4f shells, so it melted La in place of Pr, and only the DFT relaxation tells the two apart. There Pr is trivalent, with its 4f electrons held in the core, so their levels are left out of the gap. In trials with P alone, no chain of bonds joined the silica to the hafnia in 3 of 16 cells. The shift of such a cell is that of two separate faces with the oxide between them, and not of a bonded gate stack.", "check_against_measurements": "This method missed its check: for six elements, differences between mean shifts were 0.32 V off, where 0.25 was allowed and predicting no change gives 0.44. That supports a large change's direction, and not its size. The other quantities are unchecked. No measured shift was compared for P. No measured shift was compared for Pr.", "limits": "There is no silicon channel, gate metal or fixed charge, and the layer was put at the interface by hand. The potentials have no explicit long-range electrostatics. PET-MAD's energies favour large dipoles more than r²SCAN's do, so it probably exaggerates differences between layers. The slab's free faces can set its gap. The melt's height is fixed by an assumed volume for each oxide, which the added thickness mostly repeats.", "note": "This is one small glass. Its step scatters from glass to glass by 0.6 to 1.2 V, depending on the layer, so only the mean of many is a prediction. A state's shares are as our DFT code divides it among the atoms, and another division would give other shares.", "caution": "Some of these results are doubtful; see the notes after them.", "zero_of_the_shifts": "The blank only adds HfO₂ to HfO₂, which should shift nothing, yet its vacuum step lies 0.26 ± 0.05 V from that of the stack with no layer, for an unknown cause. So the zero of these shifts is unsure by about that much, and those from the blank were mostly more negative than the measured ones.", "threshold_shift_of_all_cells_V": {"mean": -0.484, "standard_error": 0.085, "cells": 127, "mean_from_the_stack_with_no_layer": -0.223}, "r2SCAN": {"vacuum_step_hafnia_less_silica_eV": -1.346, "slab_gap_eV": 4.24, "highest_filled_state_shares": {"O": 0.94, "Si": 0.0, "Hf": 0.05, "Pr": 0.01, "P": 0.0}, "lowest_empty_state_shares": {"O": 0.4, "Si": 0.0, "Hf": 0.6, "Pr": 0.0, "P": 0.0}, "threshold_shift_V": -0.598, "largest_force_left_eV_per_angstrom": 0.055, "dopants": {"P": {"effective_coordination_number": 3.95, "oxygen_bond_angstrom": 1.539, "share_of_its_oxygens_on_Si": 0.12, "share_of_its_oxygens_on_Hf": 0.62}, "Pr": {"effective_coordination_number": 5.39, "oxygen_bond_angstrom": 2.421, "share_of_its_oxygens_on_Si": 0.45, "share_of_its_oxygens_on_Hf": 0.55}}, "Si_O_Si_bridges": 42, "oxygens_on_one_Si": 12, "O_O_bonds": 0}, "structure_from_the_learned_potentials": {"cell_angstrom": [10.5, 10.5, 30.0], "elements": "O O O O O Si Si O Si Si Si Si O O O O O O Si O O O Si O Si Si O Si Si O O O O O O Si O O O O Si O O O O Si Si Si O O O Si Si Si O O O O O O O Si O O O Si O O Si Si O O Hf Hf O Hf Hf O Hf O O O O O Hf O O O O Hf O O Hf Hf Hf Hf Hf O Hf O O Hf Hf O O O O O O O O Hf O O Hf O Hf O O O O O Hf O O Hf O O O O O Hf O O O O Hf O Hf O O O Hf O O O Pr O O O O Pr P Pr O O Pr O O O Pr O Pr O P O", "tags": "1110001010101101001111000100110001011100111010110101001111011100011100002121211222111211111221211111222121112222222222212111111221222111211212221111111111111111111111", "positions_angstrom": [[7.241, 0.599, 9.99], [1.443, 7.722, 10.133], [9.997, 8.486, 12.836], [3.056, 2.138, 5.504], [9.836, 2.84, 7.797], [6.588, 8.017, 8.753], [9.59, 6.895, 12.587], [6.633, 6.939, 7.549], [2.864, 8.245, 9.583], [5.746, 5.693, 7.061], [5.708, 3.743, 11.581], [9.728, 3.36, 6.242], [9.374, 9.57, 10.543], [3.249, 1.923, 14.219], [7.892, 8.933, 8.599], [3.197, 1.179, 10.91], [4.562, 0.267, 6.671], [6.863, 2.815, 7.737], [6.775, 7.756, 11.88], [1.23, 2.32, 12.371], [5.201, 2.661, 12.704], [6.54, 7.485, 10.277], [1.737, 2.535, 6.338], [1.404, 1.349, 7.414], [3.181, 6.99, 6.917], [0.897, 6.179, 10.202], [0.522, 5.616, 8.746], [4.098, 9.515, 7.538], [10.035, 9.898, 11.962], [5.422, 7.202, 12.589], [2.936, 9.624, 8.689], [5.341, 8.984, 8.427], [10.031, 4.957, 6.367], [1.087, 10.303, 11.711], [1.696, 6.51, 6.516], [1.638, 1.234, 11.147], [3.835, 8.51, 10.892], [6.882, 9.309, 12.308], [3.284, 7.019, 8.551], [5.412, 4.876, 8.423], [3.981, 7.872, 12.409], [0.63, 1.698, 9.914], [7.255, 3.994, 11.871], [1.871, 3.975, 7.106], [4.53, 4.869, 11.561], [6.883, 3.196, 6.142], [3.025, 5.19, 12.074], [1.997, 2.835, 13.751], [3.531, 8.483, 6.415], [2.596, 4.295, 13.338], [0.426, 2.668, 5.382], [3.3, 9.08, 14.989], [5.512, 3.273, 8.537], [0.095, 1.511, 8.369], [10.11, 6.251, 11.166], [7.98, 6.877, 12.464], [1.981, 5.129, 10.835], [10.072, 5.889, 13.74], [6.562, 4.777, 6.012], [5.266, 3.008, 15.551], [2.891, 6.719, 12.616], [8.436, 10.222, 9.384], [9.449, 0.382, 8.271], [4.343, 6.039, 6.337], [8.344, 2.953, 5.534], [4.899, 2.12, 14.271], [5.53, 2.914, 10.133], [3.84, 9.107, 13.442], [0.892, 5.282, 7.207], [4.426, 1.811, 6.295], [4.299, 2.592, 7.718], [5.72, 2.302, 5.447], [7.337, 1.682, 24.188], [0.18, 2.903, 20.552], [2.084, 0.538, 24.608], [9.231, 5.332, 18.717], [3.837, 1.689, 24.188], [5.706, 6.429, 16.377], [9.772, 2.569, 16.209], [2.081, 5.792, 24.616], [0.334, 2.942, 22.609], [9.084, 8.232, 24.557], [2.568, 5.773, 17.093], [2.087, 6.703, 20.601], [3.986, 2.785, 20.414], [5.589, 0.538, 24.611], [9.67, 4.507, 16.766], [9.146, 9.321, 21.02], [0.728, 1.186, 19.778], [7.304, 3.132, 20.411], [0.398, 4.034, 18.955], [0.332, 5.467, 22.801], [3.832, 6.942, 24.185], [0.266, 7.832, 20.416], [9.085, 9.6, 23.079], [4.034, 7.706, 20.526], [9.291, 0.214, 19.286], [0.462, 6.532, 18.618], [7.277, 8.192, 20.483], [5.474, 9.396, 20.808], [9.082, 5.79, 24.618], [0.334, 1.685, 24.188], [5.586, 9.603, 23.082], [2.126, 3.824, 20.902], [5.584, 5.794, 24.615], [5.82, 6.886, 20.743], [3.562, 0.963, 19.701], [8.884, 6.903, 20.097], [7.337, 0.217, 22.79], [5.584, 2.98, 24.562], [9.085, 2.977, 24.571], [2.084, 9.606, 23.079], [2.081, 8.233, 24.551], [0.333, 8.193, 22.598], [7.335, 6.939, 24.188], [0.333, 0.22, 22.793], [9.084, 4.349, 23.096], [7.344, 2.94, 22.609], [5.58, 8.234, 24.557], [2.813, 7.588, 15.424], [3.835, 8.194, 22.599], [10.241, 0.5, 15.468], [2.034, 10.261, 19.21], [3.538, 3.7, 18.729], [8.821, 1.743, 20.518], [3.944, 7.375, 17.202], [5.876, 2.145, 19.307], [7.339, 8.189, 22.601], [3.833, 5.466, 22.802], [2.03, 9.27, 20.953], [3.838, 0.22, 22.795], [5.584, 4.354, 23.093], [2.086, 2.979, 24.563], [8.439, 2.438, 14.779], [0.216, 9.224, 18.995], [4.046, 6.29, 18.965], [0.332, 6.941, 24.185], [9.098, 4.268, 20.87], [2.155, 5.302, 19.089], [9.083, 0.533, 24.609], [7.556, 9.77, 19.069], [7.336, 5.466, 22.801], [2.081, 4.352, 23.092], [3.836, 2.942, 22.606], [0.242, 8.656, 16.158], [0.793, 3.061, 14.807], [7.822, 10.317, 14.439], [9.09, 1.462, 17.708], [1.948, 10.011, 14.877], [7.259, 8.434, 15.855], [7.474, 4.268, 18.761], [5.444, 4.16, 17.503], [6.867, 7.406, 16.896], [0.635, 6.329, 15.858], [5.545, 3.983, 21.024], [3.507, 8.79, 18.718], [9.196, 3.183, 12.821], [1.543, 0.137, 17.201], [6.032, 8.029, 18.065], [8.072, 6.623, 17.394], [5.371, 0.469, 11.31], [9.236, 0.615, 12.705], [5.447, 10.442, 18.486], [5.735, 0.739, 14.142], [0.82, 10.046, 15.978], [4.326, 9.364, 16.205]]}, "structure_after_r2SCAN": {"cell_angstrom": [10.5, 10.5, 30.0], "elements": "O O O O O Si Si O Si Si Si Si O O O O O O Si O O O Si O Si Si O Si Si O O O O O O Si O O O O Si O O O O Si Si Si O O O Si Si Si O O O O O O O Si O O O Si O O Si Si O O Hf Hf O Hf Hf O Hf O O O O O Hf O O O O Hf O O Hf Hf Hf Hf Hf O Hf O O Hf Hf O O O O O O O O Hf O O Hf O Hf O O O O O Hf O O Hf O O O O O Hf O O O O Hf O Hf O O O Hf O O O Pr O O O O Pr P Pr O O Pr O O O Pr O Pr O P O", "tags": "1110001010101101001111000100110001011100111010110101001111011100011100002121211222111211111221211111222121112222222222212111111221222111211212221111111111111111111111", "positions_angstrom": [[7.245, 0.613, 9.977], [1.454, 7.719, 10.139], [9.938, 8.456, 12.785], [3.056, 2.138, 5.504], [9.836, 2.84, 7.797], [6.588, 8.017, 8.753], [9.515, 6.875, 12.488], [6.633, 6.939, 7.549], [2.863, 8.244, 9.571], [5.746, 5.693, 7.061], [5.638, 3.732, 11.546], [9.728, 3.36, 6.242], [9.381, 9.524, 10.487], [3.129, 1.849, 14.144], [7.892, 8.933, 8.599], [3.159, 1.158, 10.881], [4.562, 0.267, 6.671], [6.863, 2.815, 7.737], [6.708, 7.727, 11.854], [1.156, 2.317, 12.309], [5.097, 2.632, 12.629], [6.507, 7.441, 10.254], [1.737, 2.535, 6.338], [1.404, 1.349, 7.414], [3.181, 6.99, 6.917], [0.856, 6.198, 10.192], [0.522, 5.616, 8.746], [4.098, 9.515, 7.538], [10.007, 9.865, 11.911], [5.367, 7.173, 12.578], [2.936, 9.624, 8.689], [5.341, 8.984, 8.427], [10.031, 4.957, 6.367], [1.057, 10.287, 11.693], [1.696, 6.51, 6.516], [1.608, 1.214, 11.126], [3.856, 8.498, 10.854], [6.817, 9.283, 12.249], [3.284, 7.019, 8.551], [5.412, 4.876, 8.423], [3.931, 7.835, 12.36], [0.603, 1.698, 9.906], [7.18, 3.983, 11.827], [1.871, 3.975, 7.106], [4.445, 4.843, 11.516], [6.883, 3.196, 6.142], [2.948, 5.15, 12.06], [1.892, 2.8, 13.709], [3.531, 8.483, 6.415], [2.541, 4.251, 13.332], [0.426, 2.668, 5.382], [3.04, 9.028, 14.842], [5.512, 3.273, 8.537], [0.095, 1.511, 8.369], [9.996, 6.332, 11.03], [7.907, 6.864, 12.456], [1.859, 5.096, 10.862], [10.014, 5.797, 13.562], [6.562, 4.777, 6.012], [5.167, 2.872, 15.443], [2.838, 6.689, 12.559], [8.43, 10.225, 9.374], [9.449, 0.382, 8.271], [4.343, 6.039, 6.337], [8.344, 2.953, 5.534], [4.78, 2.032, 14.153], [5.488, 2.884, 10.113], [3.711, 9.072, 13.363], [0.892, 5.282, 7.207], [4.426, 1.811, 6.295], [4.299, 2.592, 7.718], [5.72, 2.302, 5.447], [6.938, 1.38, 23.854], [-0.208, 2.648, 20.216], [1.685, 0.237, 24.273], [8.849, 5.103, 18.409], [3.437, 1.387, 23.853], [5.382, 6.309, 16.064], [9.553, 2.49, 16.044], [1.682, 5.49, 24.281], [-0.066, 2.64, 22.274], [8.685, 7.93, 24.222], [2.229, 5.582, 16.786], [1.735, 6.416, 20.266], [3.592, 2.529, 20.086], [5.19, 0.236, 24.276], [9.327, 4.443, 16.461], [8.768, 9.052, 20.682], [0.35, 0.902, 19.537], [6.921, 2.86, 20.083], [0.02, 3.741, 18.578], [-0.068, 5.166, 22.466], [3.433, 6.64, 23.851], [-0.103, 7.577, 20.09], [8.686, 9.298, 22.744], [3.679, 7.401, 20.225], [8.926, -0.04, 18.965], [0.093, 6.285, 18.318], [6.896, 7.94, 20.131], [5.085, 9.106, 20.487], [8.683, 5.488, 24.284], [-0.066, 1.383, 23.854], [5.186, 9.301, 22.748], [1.724, 3.562, 20.574], [5.185, 5.492, 24.28], [5.464, 6.604, 20.425], [3.19, 0.689, 19.451], [8.506, 6.657, 19.78], [6.937, -0.085, 22.456], [5.184, 2.679, 24.228], [8.686, 2.675, 24.236], [1.684, 9.304, 22.744], [1.682, 7.931, 24.217], [-0.066, 7.892, 22.264], [6.936, 6.637, 23.853], [-0.066, -0.082, 22.458], [8.684, 4.047, 22.761], [6.944, 2.638, 22.275], [5.181, 7.933, 24.223], [2.485, 7.549, 15.245], [3.436, 7.892, 22.265], [10.016, 0.464, 15.208], [1.66, 10.01, 18.944], [3.117, 3.423, 18.402], [8.432, 1.488, 20.188], [3.617, 7.174, 16.944], [5.476, 1.922, 18.967], [6.94, 7.887, 22.266], [3.434, 5.165, 22.468], [1.609, 8.973, 20.645], [3.438, -0.082, 22.46], [5.185, 4.053, 22.758], [1.687, 2.678, 24.228], [8.257, 2.326, 14.606], [-0.145, 8.962, 18.659], [3.726, 5.988, 18.635], [-0.067, 6.639, 23.85], [8.716, 4.004, 20.539], [1.785, 5.032, 18.75], [8.684, 0.232, 24.274], [7.178, 9.583, 18.765], [6.937, 5.164, 22.467], [1.682, 4.051, 22.757], [3.437, 2.64, 22.271], [-0.121, 8.609, 15.837], [0.653, 2.988, 14.732], [7.715, 10.263, 14.32], [8.794, 1.268, 17.421], [1.698, 9.95, 14.645], [6.937, 8.365, 15.668], [7.125, 4.016, 18.445], [5.08, 4.067, 17.341], [6.536, 7.266, 16.626], [0.289, 6.288, 15.713], [5.152, 3.722, 20.686], [3.13, 8.516, 18.461], [9.129, 3.063, 12.681], [1.243, -0.009, 16.967], [5.701, 7.799, 17.849], [7.726, 6.458, 17.109], [5.338, 0.477, 11.297], [9.161, 0.582, 12.589], [5.031, 10.199, 18.231], [5.6, 0.65, 13.945], [0.542, 9.963, 15.709], [4.037, 9.288, 16.081]]}, "notes_on_the_results": {"known_limit": "Where our DFT code holds a lanthanide's 4f shell in the core, it uses pslibrary's PAW files with an added f projector. That projector was set by agreement with VASP, so a repeat in VASP isn't wholly independent. "}, "run_times": ["melt and quench of 2 cells with the learned potential PET-MAD, 64 runs (166 atoms): 2,110 to 5,185 s each on 4 vCPUs (AMD EPYC, Intel Xeon).", "r²SCAN relaxation in our DFT code, 127 runs (166 atoms): 153 to 1,042 s each on 16 vCPUs (AMD EPYC, Intel Xeon).", "HSE06 single point in our DFT code, 4 runs (166 atoms): 473 to 722 s each on 16 vCPUs (AMD EPYC)."]}